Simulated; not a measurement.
{"formula": "Bi2GaAlO6", "space_group": "P2_1/c", "property": "barrier to an ion's migration", "of": {"ion": "Al", "charge": 3, "mechanism": "vacancy", "path": "the easiest"}, "method": {"name": "r²SCAN in a supercell, on paths from nudged elastic bands in the learned potential PET-MAD", "program": "The DFT code, with UPET 0.3.1 and ASE 3.30 for the paths", "known_error": ""}, "notes": ["The barrier is the least energy, above the lowest form of one isolated vacancy, at which the hops that were found join into an endless path. The energy to make the vacancy, its binding to other defects, and zero-point motion are left out.", "The supercell has 80 atoms and repeats every 10.7 Å, with the crystal's lattice held. The vacancy is made by removing Al³⁺, against a uniform background charge, so no polaron goes with it. A real vacancy may take a lower charge than that.", "The potential's own figures and the size corrections come from structures that the learned potential PET-MAD relaxed and DFT didn't. The potential was trained on r²SCAN, and has no notion of charge.", "Each energy has its own size correction, for the strain between the defect and its periodic copies, which the potential finds in a cell of 320 atoms. By a sum over point charges, the charge's interaction with its copies makes the barrier too high by about 1.6 eV divided by the static permittivity, which wasn't calculated.", "Fixed settings of the search for hops, unless a run says otherwise: BFGS relaxes the defect's forms to 0.015 eV/Å or for 150 steps, whichever comes first. Each hop is first relaxed halfway along, in up to 5 of the roomiest ways past the atoms in between. Only hops that may bear on a barrier, and a few more, get a band, by one of those ways. Another way gets one only if its middle lies below that band's top, so a lower way can be missed. A band starts with 5 to 9 images between its ends, and has springs of 1 eV/Å² and the improved tangent. FIRE moves it to 0.3 eV/Å or for 25 steps, and then, with its top image climbing and looser limits for the others, to 0.04 eV/Å or for 80 steps. A band that passes a resting place is split there. A top image that hasn't settled is then moved on its own, by BFGS. A hop is given up if its ends relax to other places, if over 0.12 eV/Å is left on its top image, or if an atom jumps over 2.2 Å between images. In a larger cell BFGS relaxes each form and saddle to 0.01 eV/Å or for 110 steps, with a saddle kept from moving along its unstable mode, or along its band if none is found. It counts as lost there if its fastest atom's distance to one of its 4 nearest neighbours changes by over 0.3 Å. Any band still running 120 minutes into the search is stopped, and so is any relaxation at 180 minutes.", "Fixed settings of the denser bands in PET-MAD: up to 12 hops that still have no saddle, and may decide the easiest path or the barrier that was asked for, get such bands from two starts, and keep the lower. Those have 7 to 35 images between their ends, whatever number the run has set, and springs of 5 eV/Å². FIRE moves them whole for up to 250 steps, and only then do their top images climb, by BFGS. They are given up 220 minutes into the search, and in this potential the search's other two limits on time are 180 minutes longer than usual.", "Fixed settings of DFT's correction of a hop: it takes up to 10 quasi-Newton steps, which start from the potential's force constants and move no atom over 0.2 Å. They end once the next is predicted to change the energy by under 0.02 eV, or 0.06 after the last that is allowed, and that change is added. A saddle whose first forces reach 0.15 eV/Å (rms) is also tested by a step off it, if any step is left.", "The values leave out spin–orbit coupling.", "The remaining notes are on the crystal's structure and ground state.", "With spin–orbit coupling a gap in r²SCAN is usually too narrow, so it needn't be nearer the real one than the gap without."], "caution": "Some of these results are doubtful; see the notes after them.", "values": {"barrier_by_its_own_sites_alone_eV": 6.58, "path_crosses_the_crystal": "along ⟨110⟩, or along a like direction in a separate row", "hops_calculated_in_DFT": [{"between": "two Al sites", "length_Å": 7.67, "direction": "along ⟨110⟩", "saddle_above_the_lowest_form_eV": 6.58}, {"between": "two Al sites", "length_Å": 7.67, "direction": "along ⟨110⟩", "saddle_above_the_lowest_form_eV": 7.51}], "neighbours_of_the_moving_ion": {"at_the_limiting_saddle": "4 O at 1.74 to 1.88 Å, 1 more O at 2.41 Å and 1 Ga at 2.46 Å", "nearest_other_atom_there": "Bi at 2.47 Å", "nearest_O_there_had_they_not_moved": "1.26 to 2.34 Å", "nearest_O_when_it_is_on_its_lattice_site": "6 at 1.93 Å"}, "size_correction_in_the_barrier_eV": -0.29, "by_the_learned_potential_alone": {"barrier_by_its_own_sites_alone_eV": 6.4, "energies_along_the_limiting_hop_without_size_correction_eV": [0.0, 0.09, 0.49, 2.35, 3.73, 4.46, 5.73, 6.46, 6.32, 6.32, 6.43, 6.53, 6.68, 6.57, 6.46, 6.61, 5.88, 5.35, 4.79, 4.74, 5.04, 6.16, 5.88, 5.63, 5.59, 5.62, 6.05, 6.14, 6.2, 6.4, 6.15, 5.57, 4.44, 3.53, 1.37, 0.31, 0.0], "limiting_hop_bows_by_Å": 2.9}}, "structure": {"cell": {"a": 5.373, "b": 5.473, "c": 9.345, "beta": 125.06}, "sites": [["Bi", "4e", 0.2438, 0.0435, 0.7502], ["Ga", "2a", 0, 0, 0], ["Al", "2d", 0.5, 0, 0.5], ["O", "4e", 0.1768, 0.2065, 0.4625], ["O", "4e", 0.2575, 0.7152, 0.4619], ["O", "4e", 0.3297, 0.0191, 0.2547]], "relaxed_in": "r²SCAN", "starting_structure": "a calculated one from the Alexandria database"}, "ground_state": {"method": "r²SCAN", "program": "dft", "energy_above_hull_meV_per_atom": 80, "magnetic_order": "none"}, "notes_on_the_results": {"notes": ["Only hops between Al's own sites were tried, and the limiting one is 7.67 Å long, while Ga has like sites 3.82 Å from them. A path by way of those is probably lower, so this needn't be Al's real barrier. In three zinc-blende alloys, an ion's barrier by such long hops was 1.7 to 2.3 times that by short ones, at a composition where it had most of the sites.", "In PET-MAD the perfect supercell is slightly unstable: relaxed from small random shifts, its atoms end up to 0.19 Å from their sites, and its energy falls by 2.2 meV per atom, or 0.17 eV in all. The hops are those of the distorted supercell, with one of each kind standing for the rest.", "The search tries no hop longer than 8.2 Å, and the 6.58 eV hop is nearly that long, so it may have missed a lower path. As the potential relaxes it, the path of the 6.58 eV hop bows 2.9 Å, so there may be other ways between its ends, which weren't followed.", "In the potential, and before any correction for the cell's size, the limiting hop has a resting place on the way, 1.94 eV below the saddle.", "On the potential's vacancy and saddle, r²SCAN found forces of 0.15 eV/Å (rms). Relaxing them in r²SCAN moved atoms by up to 0.13 Å. That took 2 steps for the vacancy and 2 steps for the saddle.", "The limiting hop has another hump, at 6.61 eV in the potential, which DFT didn't calculate, so the barrier may be higher.", "By the potential alone, on structures that it relaxed and with its size corrections, joining hops into one network in the ab plane takes 0.83 eV more than its own easiest path. The search tries no hop longer than 8.2 Å, and that network's highest hop is nearly that long, so it may have missed a lower path. As the potential relaxes it, the path of that network's highest hop bows 3.4 Å, so there may be other ways between its ends, which weren't followed.", "No barrier is given for all three directions, since the search in the learned potential found no path in all three directions among the hops of up to 8.2 Å that it screened. It dropped 5 of those, for lying over about 5 eV halfway or for sliding to another resting place. Longer hops weren't tried.", "The potential's own barrier is rough, as any over 3 eV is, since a potential learns few cells that are so squeezed.", "In the supercell the potential has 6.68 eV for the saddle that limits its own easiest path, and on the same structures, with no atom moved, a second potential, PET-OMat, has 7.28 eV.", "The search follows a limited number of forms and hops, and can miss a lower path. Of 7 candidate hops, 2 were followed to a saddle.", "The remaining notes are on the crystal's structure and ground state.", "Without spin–orbit coupling, a wide gap in r²SCAN of an oxide of Bi is typically within about 10% of the measured edge of absorption."]}, "run_times": {"this_property": ["The learned potential PET-MAD, relaxations and nudged elastic bands for a vacancy's hops, then single points of the smaller cell in PET-OMat (79 atoms, at least 2 paths, minima and saddles relaxed again with 319 atoms): 3.7 h on 16 vCPUs (AMD EPYC).", "The learned potential PET-MAD, finite-difference Hessian to precondition DFT's steps, 3 runs (79 atoms): 58 to 72 s each on 4 vCPUs, summing to 3.3 min.", "r²SCAN single point, 14 runs (79 atoms, 1 k-point, charged cell): 14 to 48 s each on 4 vCPUs, summing to 5.5 min.", "Together these used 60 vCPU-hours."]}}